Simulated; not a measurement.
{"formula": "YO(NO3)", "space_group": "Pcca", "property": "Seebeck coefficient against doping and temperature", "of": {"carriers": "holes"}, "method": {"name": "Boltzmann equation at a constant relaxation time, on r²SCAN's bands with spin–orbit coupling and without rVV10", "program": "The DFT code and BoltzTraP2 26.3.1", "known_error": "In our only tests with gaps over 1 eV in r²SCAN, on three oxides and TiCoSb, whose gaps reach 2.2 eV, it fell short of all 14 measured coefficients, typically by a third. Our checks add no k-points between the lines that a note describes, so a value can occasionally be off by several times what they show, above all where many bands cross near an edge, as in a supercell."}, "notes": ["Each mass is that of one parabolic band with as many holes and the same conductivity or Seebeck coefficient.", "While one sign of carrier conducts, the coefficient depends on how the relaxation time changes with energy, and not on its length. The second set of values has scattering in proportion to the density of states, which in doped crystals missed measurements by more, nearly always falling short, and sometimes had the wrong sign.", "Doping only moves the Fermi level in the static crystal's bands, which is crude at 10²¹ per cm³. Phonon drag and polarons are left out, and whether the crystal can be so doped or so heated isn't calculated.", "The remaining notes are on the crystal's structure and ground state.", "The gap in r²SCAN+rVV10 is typically 20 to 30% too narrow, by our tests."], "caution": "Some of these results are doubtful; see the notes after them.", "values": {"net_doping_per_cm3": [1e+18, 1e+19, 1e+20, 1e+21], "seebeck_coefficient_microvolt_per_K": {"300 K": [771, 573, 375, 178], "600 K": [814, 616, 417, 217], "900 K": [835, 636, 438, 237]}, "seebeck_coefficient_with_scattering_by_density_of_states_microvolt_per_K": {"300 K": [760, 562, 365, 179], "600 K": [816, 618, 419, 220], "900 K": [834, 635, 436, 235]}, "seebeck_coefficient_by_axis_microvolt_per_K": {"a": {"300 K": [778, 580, 381, 181], "600 K": [813, 615, 416, 214], "900 K": [831, 633, 434, 233]}, "b": {"300 K": [712, 514, 315, 122], "600 K": [886, 688, 492, 318], "900 K": [982, 784, 586, 392]}, "c": {"300 K": [766, 567, 370, 177], "600 K": [814, 616, 418, 217], "900 K": [834, 636, 437, 237]}}, "conductivity_over_relaxation_time_1e18_per_ohm_m_s": {"300 K": [0.011, 0.11, 1.1, 10], "600 K": [0.009, 0.09, 0.9, 8.7], "900 K": [0.0074, 0.074, 0.74, 7.1]}, "conductivity_over_relaxation_time_by_axis_1e18_per_ohm_m_s": {"a": {"300 K": [0.015, 0.15, 1.5, 15], "600 K": [0.013, 0.13, 1.3, 12], "900 K": [0.01, 0.1, 1.0, 9.9]}, "b": {"300 K": [0.00025, 0.0025, 0.024, 0.18], "600 K": [0.00019, 0.0019, 0.019, 0.18], "900 K": [0.00027, 0.0027, 0.027, 0.29]}, "c": {"300 K": [0.017, 0.17, 1.7, 16], "600 K": [0.014, 0.14, 1.4, 13], "900 K": [0.012, 0.12, 1.2, 11]}}, "fermi_level_below_the_valence_band_top_eV": {"300 K": [-0.17, -0.12, -0.05, 0.01], "600 K": [-0.39, -0.28, -0.16, -0.03], "900 K": [-0.63, -0.45, -0.27, -0.08]}, "conductivity_mass_in_electron_masses": {"300 K": [2.6, 2.6, 2.6, 2.8], "600 K": [3.1, 3.1, 3.1, 3.3], "900 K": [3.8, 3.8, 3.8, 4.0]}, "seebeck_mass_in_electron_masses": {"300 K": [8.6, 8.6, 8.5, 7.9], "600 K": [6.0, 6.0, 6.0, 5.5], "900 K": [4.7, 4.7, 4.7, 4.4]}, "highest_power_factor_over_relaxation_time_1e10_W_per_m_K2_s": {"300 K": 33, "600 K": 41, "900 K": 40}, "doping_at_that_power_factor_per_cm3": {"300 K": 1e+21, "600 K": 1e+21, "900 K": 1e+21}, "seebeck_coefficient_at_that_power_factor_microvolt_per_K": {"300 K": 178, "600 K": 217, "900 K": 237}, "gap_of_these_bands_eV": 3.3}, "structure": {"cell": {"a": 5.449, "b": 9.186, "c": 5.45}, "sites": [["Y", "4c", 0, 0.1228, 0.25], ["N", "4c", 0, 0.6435, 0.25], ["O", "4c", 0, 0.5136, 0.25], ["O", "4d", 0.25, 0, 0.0105], ["O", "8f", 0.1404, 0.2823, 0.8926]], "relaxed_in": "r²SCAN+rVV10", "starting_structure": "a calculated one from the Alexandria database"}, "ground_state": {"method": "r²SCAN+rVV10", "program": "dft", "energy_above_hull_meV_per_atom": 0, "magnetic_order": "none"}, "notes_on_the_results": {"notes": ["The bands have a gap of 3.30 eV, against a gap of 3.30 eV without spin–orbit coupling.", "Within 0.3 eV of their top, the valence bands have maxima at the zone-boundary point k = (0.5, 0, 0) (one valley, shared by 2 bands), at the zone-boundary point k = (0, 0.5, 0.5) (one valley, shared by 2 bands, 0.01 eV lower), at Γ (one valley, 0.08 eV lower), at a point near k = (0, 0.5, 0.11) (2 valleys, 0.20 eV lower) and further off at other points. Here k is in the reciprocal axes of the conventional cell. Valleys with a barrier of under 15 meV between them count as one. Where two bands cross, the interpolation can make the crossing look like a valley.", "The sums count the calculated bands' states within 1.2 eV of the band edges, with BoltzTraP2's limit on the Fermi function's argument (fd._FD_XMAX) set to 60. For the second set, our script finds the mean squared velocity at each energy in bins of 0.005 meV, on up to eight randomly shifted k-meshes.", "BoltzTraP2 interpolated the bands from 343 k-points that symmetry leaves distinct, and misses further points near the edges by about 1 meV. The crystal's lattice planes lie up to 9.2 Å apart, so each k-point near a band edge was put on a line of 12 across the zone, at right angles to those planes. As a check, the sums were repeated with lines of half as many, and with a Fourier series that is smoother from one line to the next, each time with other random shifts. That changes the given tables of Seebeck coefficients and conductivities by 2% or less, with a coefficient's size taken as at least 86 μV/K and at most 500.", "The values without an axis are for grains of all orientations side by side. It can conduct under 5% as well along b as it does at best, so the coefficient there is of little use.", "The highest power factor is sought among the dopings of 10¹⁷ to 10²¹ per cm³ that give the coefficient the carriers' own sign, and leave the Fermi level within 0.5 eV of the gap. At 300, 600 and 900 K it is still rising at one of those limits.", "The remaining notes are on the crystal's structure and ground state.", "The crystal's relaxation moved far from the starting structure.", "Only estimates put some other structures of this formula higher, so one may still be lower. They rest partly on a stored DFT result in the DFT code's r²SCAN, shifted by a fit to the scale of the DFT code's r²SCAN+rVV10, and partly on a structure that a learned potential relaxed, and DFT didn't."]}, "run_times": {"this_property": ["r²SCAN single point (24 atoms, 36 k-points): 8 s on 4 vCPUs (AMD EPYC).", "r²SCAN single point (24 atoms, 150 k-points): 8 s on 16 vCPUs (AMD EPYC).", "r²SCAN single point with band energies (24 atoms, 36 k-points, bands at 72 k-points): 9 s on 16 vCPUs (AMD EPYC).", "r²SCAN single point with band energies, 2 runs (24 atoms, 36 k-points): 12 s (bands at 14 k-points) and 16 s (bands at 27 k-points) on 4 vCPUs (AMD EPYC).", "r²SCAN+SOC single point with band energies, 2 runs (24 atoms, 36 k-points): 13 s (bands at 36 k-points) and 64 s (bands at 155 k-points) on 16 vCPUs.", "r²SCAN+SOC single point with band energies (24 atoms, 36 k-points, bands at 194 k-points): 56 s on 16 vCPUs (Intel Xeon).", "BoltzTraP2, band interpolation and Boltzmann transport, 3 runs (24 atoms, 14 bands): from 26 s to 36 s (both of those: 343 irreducible k-points) on 4 vCPUs (AMD EPYC), summing to 94 s.", "BoltzTraP2, band interpolation and search for valleys (24 atoms, 14 bands, 155 irreducible k-points): 2 s on 4 vCPUs (AMD EPYC).", "Together these used 49 vCPU-minutes."]}}